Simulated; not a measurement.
{"title": "C₂H₅* → H* + C₂H₄(g), at the two atoms of one dimer (C–C₂H₅ and C–H) on otherwise H-covered diamond(001)-2×1", "sort": "β-hydride elimination", "process": "epitaxy on diamond from the vapour, or its doping, pretreatment or contamination", "equation": "C₂H₅* → H* + C₂H₄(g)", "surface": "H-covered diamond(001)-2×1: rows of dimers, eight to a cell. Each dangling bond bears H, except at the reacting site. The site is the two atoms of one dimer (C and C), of which the first bears C₂H₅ and the second H. In the equation, * marks a group on the surface.", "series": [{"series": "β-hydride elimination, as the crystal changes (reaction: C₂H₅* → H* + C₂H₄(g); face: (001)-2×1; cover of the other sites: H; site: the two atoms of one dimer; other atom's group: H)", "what_changes": "the crystal", "here": "diamond, at the two atoms of one dimer (C–C₂H₅ and C–H)"}, {"series": "β-hydride elimination, as the face changes (reaction: C₂H₅* → H* + C₂H₄(g); crystal: diamond; cover of the other sites: H; other atom's group: H)", "what_changes": "the face", "here": "(001)-2×1, at the two atoms of one dimer (C–C₂H₅ and C–H)"}], "method": {"slab": "The slab has 7 atomic layers, and was built at the bulk's r²SCAN+rVV10 lattice constants. Its lowest two layers are held, as is the underside's ending of H on dimers. The top's reconstruction and cover were chosen, and weren't tested against others. For this record DFT relaxed all but the 48 held atoms of the slab's 150 (C₁₁₄H₃₆), in a periodic cell of 10.06 by 10.06 Å at 90° (1.01 nm²) that is 22.5 Å high.", "dft": "Plane-wave PAW DFT in our DFT code, with a cutoff of 510 eV (around which the plane waves fade out), a 2×2 mesh of k-points shifted from Γ by 0.5 and 0.5 of a step, Gaussian smearing of 0.02 eV and a dipole correction. Each gas is one molecule in a box, at the same cutoff. Structures were converged on r²SCAN+rVV10's own forces, to 0.03 eV/Å unless a doubt says otherwise, by our optimiser, in which a learned potential only chooses the next point. Each energy is then a single point with a search for lower electronic states, magnetic ones included. The values in HSE06-D3(BJ), rev-vdW-DF2, RPBE and ωB97M-V are such single points on r²SCAN+rVV10's structures, and not those methods' own minima or saddles. RPBE has no dispersion term, so can put a state that dispersion binds, as it does a large adsorbed molecule, far too high.", "search": "Paths were searched with the potential PET-MAD (PET-MAD-S 1.6, learned from r²SCAN without spin), with D3(BJ) added. From 1 choice of reacting atoms it relaxed 289 poses with the bonds half made, tried to climb from 15 of them to saddles, and drove the bonds from 30 other starts, and found 8 paths, repeats included. 3 of the lowest paths were then tried in DFT. A path, or another reaction altogether, may exist.", "zero_point_terms": "They are harmonic, from the vibrations of 12 atoms at and around the reacting bonds, with all the others held. Each is for r²SCAN+rVV10's own states, and needn't suit a method whose value is between others.", "warnings": "The optimiser's points go through the program's interface for dynamics, which can warn of a trajectory's energy whenever the search jumps to an unrelated structure. A real change of electronic state at a given structure shows against its single point, and is then listed as a doubt."}, "known_errors": ["Too few measurements were found to check this sort of step. Against 2 barriers to ethylene's leaving from ethyl groups on Si(001), with and without Ge, with zero-point terms added and the lowest of our mechanisms for each, r²SCAN+rVV10 was off by 0.06 eV on average (3% of their mean size), and too high in 1. On the same structures the error was 0.17 eV (9%) in HSE06-D3(BJ), 0.16 eV (8%) in rev-vdW-DF2, 0.59 eV (31%) in RPBE. Both references rest on desorption peaks with an assumed prefactor, and are uncertain by about 15%.", "In 94 random steps of this kind, a second search with two to four times the tries found a path more than 0.1 eV lower, or one with no barrier, in 6, where barriers averaged 1.0 eV. Six slower ones hadn't ended, and neither search can find a mechanism that wasn't among its routes.", "On our structures, mostly of non-metals, VASP's single points repeated 133 of r²SCAN+rVV10's barriers to 0.008 eV on average (1% of their mean size), and 159 reaction energies to 0.012 eV (1%). A finer k-mesh moved such values by under 0.01 eV on average (under 1%), and by 0.17 eV at most.", "Energies are electronic ones, extrapolated to no smearing, with no zero-point, thermal or entropy terms and no spin–orbit coupling. They hold for this slab and coverage, and the slab's size wasn't varied for this case."], "reacting_bonds": {"where_the_product's_search_began": "the group's β H atom goes to the C atom that bore the alkyl", "bonds_to_form": ["H147–C6"], "bonds_to_break": ["C145–H147", "C6–C144"], "bonds_free_to_break_or_stay": ["C6–C145"]}, "outcome": "No path for this step was found, so the barrier is unknown. One search ended thus: “It reacted in another way first.” The product is the lowest that a separate search with the potential found, relaxed by DFT.", "values": [{"quantity": "barrier", "definition": "No path was found.", "eV": null}, {"quantity": "reaction energy", "definition": "The energy of the products apart less that of the surface before the step. It's negative where the step releases energy.", "eV": {"r²SCAN+rVV10": 1.03, "HSE06-D3(BJ)": 1.08, "rev-vdW-DF2": 0.92, "RPBE": 0.18, "ωB97M-V": 1.05}, "agreement": "The slab's 4 methods with dispersion agree on the sign, and span 0.16 eV, or 16% of r²SCAN+rVV10's value. RPBE, without dispersion, has the same sign as r²SCAN+rVV10.", "zero_point_term_to_add_eV": {"r²SCAN+rVV10": -0.15}}], "states": {"about": "All of these are r²SCAN+rVV10's, unless a key names another method. An atom's number is its place in the cell, and a bonded neighbour is any atom within about 1.3 times the sum of the covalent radii, which at a saddle can be a mere contact. Energies count from the surface before the step, with any arriving gas far away. Stiff vibrations are the harmonic ones above 1300 cm⁻¹, of the atoms around the reacting bonds alone. A slab's gap and edges are those of the whole thin slab at its k-points, surface states and underside included, so they aren't the material's own. Those points omit Γ, so they can overstate even the slab's gap, and serve only to compare states. Where a molecule has no bound empty level, its LUMO is a state of its box. The dipole is the whole cell's, and is positive where its positive end is on top.", "in_order": [{"state": "the surface before the step", "is": "a minimum", "energy_eV": 0.0, "lengths_Å": {"H147–C6": 2.93, "C145–H147": 1.09, "C6–C144": 1.55, "C6–C145": 2.63}, "bonded_neighbours_Å": {"C6": "C144 1.55, C26 1.56, C22 1.56, C7 1.64", "C144": "H149 1.09, H150 1.09, C145 1.52, C6 1.55", "C145": "H147 1.09, H148 1.09, H146 1.09, C144 1.52", "H147": "C145 1.09"}, "bader_charges_e": {"C6": 0.01, "C144": 0.06, "C145": 0.04, "H147": -0.02}, "gap_eV": {"r²SCAN+rVV10": 4.36, "HSE06-D3(BJ)": 4.7}, "band_edges_from_the_vacuum_eV": {"r²SCAN+rVV10": {"highest_filled": -4.68, "lowest_empty": -0.32}, "HSE06-D3(BJ)": {"highest_filled": -5.15, "lowest_empty": -0.44}}, "dipole_e_Å": 0.11}, {"state": "the surface after the step", "is": "a minimum", "lengths_Å": {"H147–C6": 1.09}, "stiff_vibrations_per_cm": [3020, 3034], "bonded_neighbours_Å": {"C6": "H147 1.09, C26 1.54, C22 1.54, C7 1.63", "H147": "C6 1.09"}, "bader_charges_e": {"C6": 0.01, "H147": -0.03}, "gap_eV": {"r²SCAN+rVV10": 4.43, "HSE06-D3(BJ)": 4.77}, "band_edges_from_the_vacuum_eV": {"r²SCAN+rVV10": {"highest_filled": -4.69, "lowest_empty": -0.27}, "HSE06-D3(BJ)": {"highest_filled": -5.15, "lowest_empty": -0.38}}, "dipole_e_Å": 0.1}, {"state": "the leaving gas", "is": "a molecule of C₂H₄", "stiff_vibrations_per_cm": [1384, 1472, 1685, 3122, 3140, 3197, 3226], "bonded_neighbours_Å": {"C144": "H150 1.08, H149 1.08, C145 1.32", "C145": "H146 1.08, H148 1.08, C144 1.32"}, "bader_charges_e": {"C144": -0.03, "C145": -0.03}, "homo_lumo_gap_eV": {"r²SCAN+rVV10": 6.24, "HSE06-D3(BJ)": 7.1}}]}, "structures": {"about": "Positions in Å of the reacting groups and the atoms that hold them, with the vacuum along +z. The slab is periodic in its plane, so two bonded atoms may be printed a cell apart. The minima and saddles are r²SCAN+rVV10's.", "the surface before the step": "C6 4.23 3.77 12.24; C7 5.86 3.77 12.17; C22 3.87 2.50 11.40; C26 3.87 5.04 11.40; C144 3.62 3.77 13.66; C145 4.58 3.78 14.85; H146 4.01 3.77 15.78; H147 5.23 2.91 14.85; H148 5.21 4.67 14.86; H149 2.96 4.64 13.76; H150 2.97 2.91 13.77", "the surface after the step": "C6 4.22 3.77 12.18; C7 5.84 3.77 12.18; C22 3.86 2.50 11.38; C26 3.86 5.05 11.38; H147 3.79 3.77 13.19"}, "run_times": ["relaxations with the learned potential PET-MAD and D3(BJ) (150 atoms): 92 s on 8 vCPUs (AMD EPYC).", "search for the step's paths with the learned potential PET-MAD and D3(BJ), 2 runs (150 atoms): 2,916 to 6,407 s each on 16 vCPUs (AMD EPYC).", "r²SCAN+rVV10 relaxation in our DFT code, with the learned potential PET-MAD choosing the steps, 2 runs (144 to 150 atoms): 61 to 69 s each on 16 vCPUs (Intel Xeon).", "r²SCAN+rVV10 single point in our DFT code, with a search for lower electronic states, 2 runs (144 to 150 atoms): 64 to 246 s each on 16 vCPUs (AMD EPYC, Intel Xeon).", "r²SCAN+rVV10 search for saddles and their ends in our DFT code, with the learned potential PET-MAD choosing the steps, 2 runs (150 atoms): 820 to 4,711 s each on 16 vCPUs (AMD EPYC, Intel Xeon).", "search for the lowest product with the learned potential PET-MAD and D3(BJ) (150 atoms): 249 s on 16 vCPUs (AMD EPYC).", "r²SCAN+rVV10 relaxation of a molecule in our DFT code, with the learned potential PET-MAD choosing the steps (6 atoms): 34 s on 8 vCPUs (AMD EPYC).", "r²SCAN+rVV10 single point of a molecule in our DFT code, with a search for lower electronic states (6 atoms): 36 s on 8 vCPUs (AMD EPYC 9755).", "rev-vdW-DF2 single point of a molecule in our DFT code, with a search for lower electronic states (6 atoms): 13 s on 8 vCPUs (AMD EPYC 9755).", "RPBE single point of a molecule in our DFT code, with a search for lower electronic states (6 atoms): 6 s on 8 vCPUs (AMD EPYC 9755).", "HSE06-D3(BJ) single point of a molecule in our DFT code, with a search for lower electronic states (6 atoms): 13 s on 8 vCPUs (AMD EPYC 9755).", "ωB97M-V single point of a molecule in our DFT code, with a search for lower electronic states (6 atoms): 46 s on 8 vCPUs (AMD EPYC 9755).", "rev-vdW-DF2 single point in our DFT code, with a search for lower electronic states, 2 runs (144 to 150 atoms): 77 to 126 s each on 16 vCPUs (Intel Xeon).", "RPBE single point in our DFT code, with a search for lower electronic states, 2 runs (144 to 150 atoms): 105 to 191 s each on 16 vCPUs (Intel Xeon).", "HSE06-D3(BJ) single point in our DFT code, with a search for lower electronic states, 2 runs (144 to 150 atoms): 17 to 21 s each on one H100.", "ωB97M-V single point in our DFT code, with a search for lower electronic states, 2 runs (144 to 150 atoms): 33 to 34 s each on one H100.", "r²SCAN+rVV10 force constants by finite differences in our DFT code, 2 runs (144 to 150 atoms): 435 to 812 s each on 16 vCPUs (AMD EPYC 9755, Intel Xeon).", "r²SCAN+rVV10 force constants by finite differences in our DFT code (6 atoms): 94 s on 8 vCPUs (AMD EPYC 9755)."]}